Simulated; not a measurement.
{"formula": "MgSeO4", "space_group": "Pnma", "property": "elastic stiffness", "method": {"name": "r²SCAN, from the stresses under strains of about 1% with the atoms relaxed, at 0 K", "program": "dft", "known_error": "In our tests of r²SCAN on semiconductors and insulators without moments, the bulk modulus was typically 6% from the measured one (167 crystals), and the shear modulus 4%, mostly too high (57)."}, "notes": ["The constants are the independent ones, in Voigt's notation, with x along a and y in the plane of a and b.", "The first three moduli are a polycrystal's, as Hill's means of Reuss's and Voigt's bounds, and they give the sound speeds and the Debye temperature. The hydrostatic bulk modulus is a single crystal's, in the limit of zero pressure. The minimum conductivity is Cahill's estimate of what vibrations alone would carry in the same solid fully disordered, at high temperature, and isn't the crystal's.", "An elastically stable crystal can still have unstable vibrations.", "The remaining notes are on the crystal's structure and ground state.", "The gap in r²SCAN is typically 20 to 30% too narrow, by our tests."], "values": {"bulk_modulus_GPa": 65.7, "shear_modulus_GPa": 42.8, "young_modulus_GPa": 106, "poisson_ratio": 0.23, "elastically_stable": true, "elastic_constants_GPa": {"C11": 172, "C12": 39.7, "C13": 57.6, "C22": 95.9, "C23": 26.3, "C33": 109, "C44": 41.0, "C55": 40.8, "C66": 51.9}, "density_g_per_cm3": 3.73, "hydrostatic_bulk_modulus_GPa": 62.1, "bulk_modulus_bounds_GPa": [62.1, 69.4], "shear_modulus_bounds_GPa": [42.1, 43.6], "universal_anisotropy_index": 0.3, "bulk_over_shear_modulus": 1.53, "young_moduli_along_x_y_z_GPa": [135, 84.9, 87.4], "linear_compressibilities_along_x_y_z_per_TPa": [1.87, 7.93, 6.3], "longitudinal_sound_speed_km_per_s": 5.74, "transverse_sound_speed_km_per_s": 3.39, "mean_sound_speed_km_per_s": 3.76, "debye_temperature_K": 483, "minimum_lattice_thermal_conductivity_W_per_m_K": 1.3}, "structure": {"cell": {"a": 9.035, "b": 6.712, "c": 4.918}, "sites": [["Mg", "4a", 0, 0, 0], ["Se", "4c", 0.1808, 0.25, 0.4756], ["O", "4c", 0.1219, 0.25, 0.7941], ["O", "4c", 0.3644, 0.25, 0.4444], ["O", "8d", 0.1247, 0.0467, 0.3281]], "relaxed_in": "r²SCAN", "starting_structure": "a calculated one from the Materials Project"}, "ground_state": {"method": "r²SCAN", "program": "dft", "energy_above_hull_meV_per_atom": 0, "magnetic_order": "none"}, "run_times": {"this_property": ["r²SCAN relaxation in a fixed cell for the elastic constants, 7 runs (24 atoms, 72 k-points): from 11 s (1 step) to 28 s (5 steps) on 16 vCPUs (AMD EPYC), summing to 2.6 min."]}}